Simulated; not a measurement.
{"formula": "Tl2BeSiTe4", "space_group": "I-42m", "property": "relaxed structure and formation energy", "method": {"name": "r²SCAN+rVV10", "program": "our DFT code"}, "notes": ["A learned potential took the relaxation's first steps, and DFT finished it. No distortion of lower symmetry was looked for, except any that an order of spins or orbitals brings, so the crystal may be unstable against one.", "The values with spin–orbit coupling rest on a further run, with no atom moved. All the others leave it out. In our tests on six compounds, our DFT code and VASP differed by 0.01 eV per atom on average in the coupling's effect on the formation energy.", "The hull is built from a list of measured and predicted phases of these elements, in the same method. Most of those were relaxed by a learned potential and then loosely by DFT, which in a few left the potential's cell as it was.", "Without spin–orbit coupling, which lowers free atoms of Tl, Pb, Bi and Po, the cohesive energy is too high.", "Our list of phases has no other structure of this formula, so none was compared.", "Its two gaps alone don't show whether spin–orbit coupling has inverted the bands.", "Without spin–orbit coupling, a narrow gap in r²SCAN+rVV10 of a compound of Sb, Te, Hg or Tl can be too wide as well as too narrow.", "With spin–orbit coupling a gap in r²SCAN+rVV10 is usually too narrow, unless the bands are inverted, so it needn't be nearer the real one than the gap without."], "caution": "Some of these results are doubtful; see the notes after them.", "structure": {"cell": {"a": 8.444, "c": 6.559}, "sites": [["Tl", "4c", 0, 0.5, 0], ["Be", "2a", 0, 0, 0], ["Si", "2b", 0, 0, 0.5], ["Te", "8i", 0.1597, 0.1597, 0.2463]], "relaxed_in": "r²SCAN+rVV10", "before_relaxation": {"source": "a calculated one, made by putting other elements into a structure from the Materials Project or the Crystallography Open Database and relaxing it with the learned potential PET-OMat", "space_group": "I-42m", "cell": {"a": 8.572, "c": 6.648}, "sites": [["Tl", "4c", 0, 0.5, 0], ["Be", "2a", 0, 0, 0], ["Si", "2b", 0, 0, 0.5], ["Te", "8i", 0.1571, 0.1571, 0.2447]]}}, "values": {"formation_energy_eV_per_atom": -0.303, "energy_above_hull_meV_per_atom": 10, "cohesive_energy_eV_per_atom": 3.23, "band_gap_eV": 0.64, "gap_is_direct": false, "least_direct_gap_eV": 0.68, "density_g_per_cm3": 6.79, "volume_Å3_per_atom": 29.23, "magnetic_order": "none", "formation_energy_with_spin_orbit_eV_per_atom": -0.264, "band_gap_with_spin_orbit_eV": 0.42, "least_direct_gap_with_spin_orbit_eV": 0.49, "dimensions_of_bonding": 3, "is_polar": false, "nearest_neighbours_Å": {"Be–Te": 2.5, "Si–Te": 2.53, "Tl–Tl": 3.28}, "neighbours": {"Tl": "2 Tl at 3.28 Å and 8 Te (4 at 3.56 and 4 at 3.58 Å)", "Be": "4 Te at 2.50 Å [BeTe₄ tetrahedron, angles 99 to 115°]", "Si": "4 Te at 2.53 Å [SiTe₄ tetrahedron, angles 98 to 116°]", "Te": "1 Be at 2.50 Å, 1 Si at 2.53 Å and 4 Tl (2 at 3.56 and 2 at 3.58 Å)"}, "shortest_distances_of_other_pairs_Å": {"Be–Si": 3.28}, "lowest_mixture_of_other_formulas": [{"formula": "Tl2SiTe3", "space_group": "Pnma", "share_of_atoms": 0.75, "formation_energy_eV_per_atom": -0.264, "structure_is_by_analogy": true}, {"formula": "BeTe", "space_group": "F-43m", "share_of_atoms": 0.25, "formation_energy_eV_per_atom": -0.461, "structure_is_from": "the Materials Project"}], "energy_above_that_mixture_meV_per_atom": 10}, "notes_on_the_results": {"notes": ["With a gap as narrow as this crystal's, r²SCAN+rVV10 can put the wrong valley lowest, as it does in Ge.", "Through its 8 Te, Tl shares faces with 2 Tl, edges with 4 Tl, 2 Be and 2 Si, and corners with 8 Tl, 4 Be and 4 Si. Through its 4 Te, Be shares edges with 4 Tl and 2 Si, and corners with 8 Tl. Through its 4 Te, Si shares edges with 4 Tl and 2 Be, and corners with 8 Tl.", "The formation energy is relative to hcp Tl, hcp Be, diamond Si and trigonal Te.", "No moments survive from a start with parallel spins.", "The band gap is indirect, from a point near k = (0, 0, 0.69) to the zone-boundary point k = (1, 0, 0). The least direct gap lies at the zone-boundary point k = (1, 0, 0). Here k is in the reciprocal axes of the conventional cell."], "on_the_method": {"known_error": "On compounds with a large volume per atom in our tests, it missed measured formation enthalpies by 0.06 eV per atom and volumes by 1.7% on average. Its competing phases and elements may have used any of our builds. Put on one zero, their energies agreed within 0.13 meV per atom in nine of ten, but about one magnetic run in fifty ended in another state."}}, "run_times": {"relaxation_and_ground_state": ["Our DFT code, r²SCAN+rVV10 single point, 2 runs (8 atoms, 45 k-points): 11 s (spin-polarised) and 11 s on 4 vCPUs.", "Our DFT code, r²SCAN+rVV10 relaxation, 2 runs (8 atoms): 14 s (96 k-points, 5 steps) and 15 s (45 k-points, 6 steps) on 4 vCPUs (AMD EPYC).", "Our DFT code, r²SCAN+rVV10 relaxation (8 atoms, 192 k-points, 4 steps): 8 s on 16 vCPUs (AMD EPYC).", "Our DFT code, r²SCAN+rVV10 single point with band energies, 3 runs (8 atoms, 96 k-points): from 22 s (bands at 8 k-points) to 37 s (bands at 60 k-points) on 4 vCPUs (Intel Xeon), summing to 88 s.", "Our DFT code, r²SCAN+rVV10+SOC single point with band energies, 2 runs (8 atoms, 45 k-points): 8 s (bands at 9 k-points) and 14 s (with a search for the band edges over many further k-points) on 16 vCPUs (AMD EPYC).", "Together these used 17 vCPU-minutes."]}}